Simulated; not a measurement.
{"formula": "Ba3SnTe4", "space_group": "P4/mmm", "property": "dielectric response", "method": {"name": "r²SCAN perturbation theory for the field, and r²SCAN+rVV10 finite displacements for the vibrations, at 0 K", "program": "dft", "known_error": "In our tests against measurements, in r²SCAN, electronic permittivities of main-group and closed-shell compounds were typically 4% too high (65 crystals)."}, "notes": ["In our tests on crystals that have gaps under 1.5 eV and no Pb or Bi, the electronic permittivity was up to 40% off.", "The indices and the reflectance, at normal incidence, hold well below the gap and above the vibrations, and the polarisability is by Clausius and Mossotti's relation. A single permittivity is a mean over directions, and the single index and the reflectance follow from the mean electronic permittivity. The principal indices are listed lowest first, and the birefringence is their spread.", "Tensors have x along a and y in the plane of a and b, and a Born tensor is that of the atom at its site's listed position, with a row for each direction of the field. An element's sites are numbered in the structure's order.", "The listed frequencies are harmonic, at Γ and transverse, with each degenerate set given once, and a negative one is imaginary. Stability away from Γ wasn't calculated.", "The values leave out spin–orbit coupling.", "The remaining notes are on the crystal's structure and ground state.", "Without spin–orbit coupling, a narrow gap in r²SCAN+rVV10 of a compound of Sb, Te, Hg or Tl can be too wide as well as too narrow.", "With spin–orbit coupling a gap in r²SCAN+rVV10 is usually too narrow, so it needn't be nearer the real one than the gap without."], "caution": "Some of these results are doubtful; see the notes after them.", "values": {"static_permittivity": null, "electronic_permittivity": 9.31, "ionic_permittivity": null, "refractive_index": 3.05, "principal_refractive_indices": [2.663, 3.228, 3.228], "birefringence": 0.565, "reflectance_below_the_gap": 0.256, "electronic_polarisability_Å3_per_formula_unit": 57.0, "static_permittivity_tensor": null, "electronic_permittivity_tensor": [[10.4, 0, 0], [0, 10.4, 0], [0, 0, 7.09]], "born_charges_e": [{"site": "Ba1", "mean": 2.78, "tensor": [[2.6, 0, 0], [0, 2.6, 0], [0, 0, 3.15]]}, {"site": "Ba2", "mean": 2.29, "tensor": [[2.28, 0, 0], [0, 2.28, 0], [0, 0, 2.31]]}, {"site": "Sn", "mean": 5.43, "tensor": [[6.18, 0, 0], [0, 6.18, 0], [0, 0, 3.93]]}, {"site": "Te1", "mean": -2.68, "tensor": [[-2.55, 0, 0], [0, -2.55, 0], [0, 0, -2.93]]}, {"site": "Te2", "mean": -4.69, "tensor": [[-6.1, 0, 0], [0, -6.1, 0], [0, 0, -1.86]]}, {"site": "Te3", "mean": -2.72, "tensor": [[-2.35, 0, 0], [0, -2.35, 0], [0, 0, -3.45]]}], "infrared_active_frequencies_cm-1": [-88, 29, 38, 41, 60, 80, 103, 112, 115, 135], "permittivity_that_each_adds": null, "other_optical_frequencies_cm-1": [27, 80, 108, 115], "highest_polar_longitudinal_frequency_cm-1": 150}, "structure": {"cell": {"a": 4.863, "c": 13.746}, "sites": [["Ba", "1a", 0, 0, 0], ["Ba", "2h", 0.5, 0.5, 0.2551], ["Sn", "1b", 0, 0, 0.5], ["Te", "1c", 0.5, 0.5, 0], ["Te", "1d", 0.5, 0.5, 0.5], ["Te", "2g", 0, 0, 0.2601]], "relaxed_in": "r²SCAN+rVV10", "starting_structure": "a calculated one from the Alexandria database"}, "ground_state": {"method": "r²SCAN+rVV10", "program": "dft", "energy_above_hull_meV_per_atom": 59, "magnetic_order": "none"}, "notes_on_the_results": {"notes": ["The least direct gap is only 1.16 eV in r²SCAN+rVV10, whose gaps are usually too narrow, so the electronic permittivity and the figures that grow with it may be too large. In our tests r²SCAN's ε∞ was 7% above measurement in GaAs, but 29% in Cu₂O, whose band edge has d states.", "The static permittivity is too unsure to count as a result. A vibration at Γ is imaginary, at 88i cm⁻¹, so in r²SCAN+rVV10 the crystal would distort, unless zero-point motion or heat holds it. The ions' response holds only at a minimum. Moving the atoms along the vibration at 88i cm⁻¹ would lower the space group to Amm2 or Pmm2, or further, depending on how its components are combined. From the electrons and the real vibrations alone, the static permittivity would be 13.7 in the plane of a and b and 42.4 along c, with a mean of 23.3. That leaves out a polar vibration that came out imaginary or at zero, so a real crystal's value may be far higher for a field along that vibration's dipole.", "The lowest optical vibration's kinetic energy is 50% Sn and 50% Te, and the highest one's 67% Te and 28% Ba.", "By site, the lowest vibration's kinetic energy is 50% Sn and 49% Te2.", "The structure's symmetry forbids piezoelectricity."]}, "run_times": {"this_property": ["r²SCAN+rVV10 finite-difference Γ-point phonons with their ground state (8 atoms, 100 k-points): 62 s on 16 vCPUs (Intel Xeon).", "r²SCAN DFPT permittivity and Born charges with their ground state (8 atoms, 100 k-points, 363-point k-mesh for the density and further k-points of its own for the field's response): 37 s on 16 vCPUs (AMD EPYC).", "Together these used 26 vCPU-minutes."]}}